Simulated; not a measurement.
{"formula": "FeAl", "space_group": "P4/mmm", "property": "relaxed structure and ground state", "method": {"name": "r²SCANh", "program": "dft", "in_general": "The crystal is relaxed with density functional theory in a plane-wave PAW code, using r²SCANh, a hybrid of r²SCAN with a tenth of exact exchange, with spin. DFT starts from a learned potential's guess (PET-MAD or PET-OMat) where that lies near the starting structure, and from the starting structure too where the guess goes far. A few collinear magnetic orders are tried wherever a moment survives, and the relaxation keeps the starting symmetry unless such an order lowers it. All this is at 0 K, for perfectly ordered crystals, without zero-point energy, spin–orbit coupling, a Hubbard U or long-range dispersion forces. Here r²SCAN relaxes each crystal first and searches its magnetic orders. r²SCANh then relaxes it again on a coarser k-mesh, and its energy is corrected to the usual mesh by the change that r²SCAN shows between the two. That leaves an error of about 2 meV per atom in an insulator, and up to 20 in a metal. Where both functionals give a crystal no moments and a gap of over 0.15 eV, and r²SCAN shows that the coarser mesh displaces its structure, that is corrected in the same way.", "caveats": ["In a magnetic alloy or element, r²SCANh has several states of the d orbitals, and one of lower symmetry may lie below this one. In our tests in HSE06 one did in four of eight such metals, by 0.04 to 0.21 eV per atom."]}, "notes": ["r²SCANh began from r²SCAN's result, and ran on a coarser k-mesh. Its energy is corrected to the usual mesh by the change that r²SCAN shows between the two, which in a metal leaves it uncertain by 5 to 20 meV per atom."], "structure": {"cell": {"a": 3.126, "c": 2.691}, "sites": [["Fe", "1a", 0, 0, 0], ["Al", "1d", 0.5, 0.5, 0.5]], "relaxed_in": "r²SCANh", "starting_structure": "a measured one from the Crystallography Open Database", "before_relaxation": {"space_group": "Pm-3m", "cell": {"a": 2.91}, "sites": [["Fe", "1a", 0, 0, 0], ["Al", "1b", 0.5, 0.5, 0.5]]}}, "values": {"volume_Å3_per_atom": 13.14, "density_g_per_cm3": 5.23, "formation_energy_eV_per_atom": -0.179, "band_gap_eV": 0.0, "magnetic_order": "antiferromagnetic", "net_spin_moment_μB_per_formula_unit": 0.0, "largest_atomic_spin_moment_μB": 2.68}, "measured": ["Measured at an unlisted temperature, in space group Pm-3m: a = 2.910 Å (Makhlouf et al., Journal of Magnetism and Magnetic Materials 135, 257, 1994; COD 1541193). The relaxed volume is 6.7% larger. The relaxed crystal is less symmetric than the measured one: its cell's shape differs by strains of up to 10.0%."], "notes_on_the_results": {"notes": ["Relaxed FeAl: space group P4/mmm, 2 atoms in the primitive cell, 13.14 Å³ per atom, 5.23 g/cm³", "The crystal began in space group Pm-3m with 2 atoms in the primitive cell, and lost some of that symmetry.", "Neighbours: Fe has 8 Al at 2.59 Å and 2 Fe at 2.69 Å. Al has 8 Fe at 2.59 Å and 2 Al at 2.69 Å.", "Formation energy: −0.179 eV per atom, from ferromagnetic bcc Fe (space group Im-3m) and fcc Al (space group Fm-3m).", "Magnetism: antiferromagnetic, with no net moment. Spins are parallel out to 2.69 Å, and opposed in all of the Fe–Fe pairs at 3.13 Å and in all at 4.12 Å. The spins form alternating (110) layers, 2.2 Å apart. The moments within atomic spheres, whose radii are about 0.4 of each atom's shortest bond and so grow with it, are Fe ±2.68 μB. This order is the lowest that a search in r²SCAN found from 14 collinear starts. In r²SCAN itself, the best order with opposed spins lies 179 meV per Fe below parallel spins.", "A second start, with a U on the open shells, didn't converge in at least one of the states that were compared. So a lower state may have been missed, which can lie 0.2 eV per atom below this one. In a magnetic alloy or element, r²SCANh has several states of the d orbitals, and one of lower symmetry may lie below this one. In our tests in HSE06 one did in four of eight such metals, by 0.04 to 0.21 eV per atom.", "r²SCAN had relaxed the crystal to 12.63 Å³ per atom.", "Band gap (r²SCANh): none, so it is a metal."]}, "run_times": {"this_calculation": ["r²SCAN single point, 23 runs: from 2 s (2 atoms, 2,916 k-points, light settings) to 49 s (8 atoms, 864 k-points, spin-polarised, light settings) on 4 vCPUs, summing to 2.9 min.", "r²SCAN relaxation, 5 runs (spin-polarised): from 33 s (2 atoms, 4,000 k-points, 4 steps) to 46 s (2 atoms, 9,826 k-points, 2 steps) on 4 vCPUs, summing to 3.1 min.", "r²SCAN relaxation (4 atoms, 4,056 k-points, spin-polarised, 6 steps): 38 s on 16 vCPUs (AMD EPYC).", "r²SCANh single point, 3 runs (spin-polarised): from 36 s (2 atoms, 2,048 k-points) to 68 s (4 atoms, 1,024 k-points) on 16 vCPUs, summing to 2.9 min.", "r²SCANh single point, with its SCF unconverged, 6 runs (2 atoms, 2,048 k-points, spin-polarised): 7 to 19 s each on 16 vCPUs, summing to 81 s.", "r²SCANh relaxation, 2 runs (spin-polarised, 5 steps): 2.9 min (2 atoms, 2,048 k-points) and 5.3 min (4 atoms, 1,024 k-points) on 16 vCPUs (AMD EPYC).", "Together these used 3.9 vCPU-hours."]}}